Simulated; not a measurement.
{"material": "amorphous Si₇₅Al₂₅ oxynitride with 49% N", "family": "silicate glasses and oxynitrides", "design": {"base": "Si", "second": "Al", "second_percent": 25, "third": null, "third_percent": 0, "fourth": null, "fourth_percent": 0, "nitrogen": 49}, "nominal_atomic_percent": {"Al": 9.98, "N": 29.45, "O": 30.65, "Si": 29.93}, "method": "One cell of this glass, which learned potentials quenched from the melt and DFT then relaxed. One cell's values scatter about the glass's. Springs kept the hot anions from pairing. So fast a quench leaves more disorder than a real glass has, and the composition may really crystallise or unmix. VASP then calculated the cells in r²SCAN+rVV10 at one k-point, without spin. A learned potential proposes how the ions follow a strain or a field, and directions in which it slides are pinned. That can leave one cell's modulus a fifth too high. The moduli are Voigt's averages, an upper bound. Neighbours are counted within 1.32 times the cation's usual distance to its three nearest anions, and their means are over the cations. The mean bond length averages each kind of bond's median. The formation energy is from the elements' crystals and molecules, with no correction. The electrons' responses are plain r²SCAN's. The spectrum is of independent electrons on a finer mesh, with the empty bands raised by HSE06's shift. Tauc's line is fitted where α is 30,000 to 200,000 per cm, and no gap is given where it ends well below the cells' lowest transitions. The index is at 633 nm, from ε∞ in a finite field, with that spectrum's dispersion.", "check_against_measurements": {"summary": "Against measurements on dense films and bulk glasses of oxides and oxynitrides, this method's mean error, and its root-mean-square error in a change, were: density 1% low and 5% (45 cases); Young's modulus 18% low and 21% (29 cases); index 1% high and 3% (34 cases); dielectric constant κ 3% low and 37% (76 cases); Tauc gap 13% low and 23% (31 cases, and 1 with no value). Over amorphous materials of all sorts, they were 1% high and 2% for 50 bond lengths, and 1% high and 13% for 53 coordination numbers. No formation energy or thermal conductivity was compared.", "properties": {"density": {"bar": "met", "least_change_taken_as_resolved": "12%"}, "Young's modulus": {"bar": "missed, with an error in a change of 21% (23% among films), against a bar of 11% and 64% for predicting no change", "least_change_taken_as_resolved": "26%"}, "refractive index": {"bar": "missed, with an error in a change of 4.1% among films, against a bar of 3.5% and 19% for predicting no change", "least_change_taken_as_resolved": "7%"}, "dielectric constant κ": {"bar": "missed, with an error in a change of 37% (45% among films), against a bar of 15% and 90% for predicting no change", "least_change_taken_as_resolved": "45%"}, "Tauc gap": {"bar": "missed, with an error in a change of 23%, against a bar of 9% and 39% for predicting no change", "least_change_taken_as_resolved": "26%"}, "mean bond length": {"bar": "missed, with an error in a change of 2.7% among films, against a bar of 2% and 22% for predicting no change", "least_change_taken_as_resolved": "4%"}, "mean coordination number": {"bar": "missed, with an error in a change of 13% (15% among films), against a bar of 10% and 69% for predicting no change", "least_change_taken_as_resolved": "17%"}}}, "atoms_in_the_cell": {"Al": 10, "N": 30, "O": 30, "Si": 30}, "density_g_per_cm3": 2.835, "youngs_modulus_gpa": 165.781, "mean_coordination": 4.0, "mean_bond_length_angstrom": 1.725, "formation_energy_ev_per_atom": -1.98, "static_dielectric_constant": 6.909, "refractive_index": 1.794, "tauc_gap_ev": 5.442, "bulk_modulus_gpa": 104.58, "shear_modulus_gpa": 67.075, "electronic_dielectric_constant": 3.152, "hse06_gap_between_levels_at_gamma_ev": 4.541, "failures": [], "structure_from_the_learned_potential": {"cubic_cell_side_angstrom": 10.585, "positions_angstrom": {"Al": [[5.878, 7.714, 1.906], [7.012, 8.61, 4.89], [9.833, 1.295, 7.286], [2.467, 7.866, 4.608], [4.604, 6.46, 10.327], [9.512, 3.799, 0.875], [6.637, 4.232, 5.076], [7.231, 2.766, 2.598], [10.531, 1.232, 9.806], [2.112, 1.401, 7.084]], "N": [[3.433, 1.46, 4.072], [6.712, 1.436, 7.292], [7.611, 7.432, 1.144], [10.057, 5.03, 2.169], [0.501, 2.792, 0.354], [8.978, 1.292, 8.894], [8.92, 7.116, 3.603], [7.43, 10.461, 4.816], [4.879, 10.305, 5.711], [10.314, 7.763, 1.243], [3.412, 6.686, 8.982], [6.024, 2.41, 4.856], [0.651, 8.205, 5.067], [6.662, 0.985, 2.227], [7.768, 3.491, 1.038], [1.442, 5.717, 0.064], [5.914, 7.707, 9.751], [0.874, 2.59, 3.316], [3.234, 5.04, 6.616], [2.998, 9.387, 3.654], [7.413, 9.551, 8.23], [7.545, 4.18, 6.623], [8.551, 7.203, 8.65], [5.187, 4.62, 0.15], [2.746, 3.483, 1.263], [9.757, 5.415, 5.19], [6.328, 0.119, 10.037], [3.448, 7.839, 6.239], [9.63, 2.52, 5.797], [6.306, 7.959, 6.467]], "O": [[0.863, 1.443, 8.267], [3.592, 2.179, 7.375], [5.23, 3.321, 2.575], [0.111, 10.404, 0.213], [10.206, 10.253, 6.757], [4.45, 6.998, 1.379], [1.581, 2.542, 5.864], [4.805, 1.967, 0.498], [3.388, 3.775, 4.271], [2.127, 10.499, 5.951], [9.742, 4.599, 7.837], [8.692, 9.619, 2.526], [4.535, 10.075, 1.422], [7.394, 5.423, 9.635], [6.199, 8.273, 3.449], [9.654, 5.291, 10.316], [7.042, 3.036, 9.201], [5.317, 5.284, 4.76], [2.648, 3.864, 9.067], [8.796, 1.719, 3.249], [0.079, 0.308, 4.345], [8.744, 8.007, 6.049], [7.795, 4.326, 3.669], [1.317, 6.559, 7.745], [2.137, 8.916, 1.189], [2.225, 0.817, 1.702], [4.616, 9.405, 8.194], [2.794, 6.242, 4.122], [5.235, 3.973, 7.796], [1.034, 8.228, 9.602]], "Si": [[6.294, 0.838, 5.718], [7.765, 8.156, 7.39], [3.002, 9.964, 2.037], [9.234, 4.145, 6.293], [3.639, 3.754, 7.723], [9.846, 7.204, 5.103], [10.125, 1.851, 4.276], [6.623, 3.131, 7.638], [8.856, 8.04, 2.145], [9.115, 5.385, 3.543], [1.763, 6.818, 9.315], [5.642, 0.632, 0.915], [5.933, 9.285, 9.143], [7.459, 0.611, 8.719], [4.438, 3.431, 1.07], [0.529, 9.849, 5.525], [4.651, 2.614, 3.95], [8.947, 5.565, 8.841], [3.733, 5.3, 4.997], [4.81, 8.791, 6.678], [7.438, 7.151, 10.068], [0.029, 6.11, 0.978], [1.563, 2.286, 1.731], [2.952, 6.594, 7.321], [7.82, 0.241, 3.199], [6.759, 4.057, 10.418], [0.718, 8.949, 0.421], [2.169, 2.606, 4.419], [1.864, 4.04, 10.472], [3.469, 10.508, 4.81]]}}, "structure_relaxed_by_dft": {"cubic_cell_side_angstrom": 10.564, "positions_angstrom": {"Al": [[5.876, 7.639, 1.952], [7.035, 8.591, 4.912], [9.82, 1.29, 7.277], [2.459, 7.851, 4.59], [4.591, 6.46, 10.299], [9.491, 3.785, 0.873], [6.629, 4.235, 5.073], [7.214, 2.766, 2.599], [10.51, 1.227, 9.788], [2.129, 1.381, 7.081]], "N": [[3.426, 1.462, 4.062], [6.698, 1.434, 7.276], [7.582, 7.398, 1.143], [10.055, 5.006, 2.166], [0.5, 2.786, 0.346], [8.959, 1.311, 8.88], [8.925, 7.089, 3.584], [7.425, 10.44, 4.813], [4.869, 10.289, 5.697], [10.285, 7.747, 1.231], [3.4, 6.681, 8.952], [6.02, 2.409, 4.842], [0.651, 8.185, 5.056], [6.634, 0.99, 2.235], [7.745, 3.499, 1.04], [1.446, 5.713, 0.06], [5.903, 7.682, 9.689], [0.863, 2.586, 3.314], [3.211, 5.025, 6.587], [2.987, 9.367, 3.637], [7.424, 9.538, 8.245], [7.54, 4.18, 6.623], [8.54, 7.183, 8.63], [5.169, 4.629, 0.15], [2.733, 3.486, 1.268], [9.747, 5.4, 5.193], [6.311, 0.13, 10.025], [3.44, 7.824, 6.221], [9.615, 2.503, 5.79], [6.295, 7.962, 6.476]], "O": [[0.877, 1.415, 8.258], [3.61, 2.161, 7.374], [5.228, 3.332, 2.571], [0.09, 10.386, 0.229], [10.174, 10.227, 6.742], [4.435, 7.0, 1.375], [1.596, 2.531, 5.868], [4.793, 1.981, 0.505], [3.375, 3.772, 4.252], [2.123, 10.472, 5.935], [9.731, 4.557, 7.839], [8.669, 9.598, 2.513], [4.517, 10.058, 1.407], [7.379, 5.4, 9.604], [6.223, 8.229, 3.473], [9.635, 5.286, 10.301], [6.994, 3.011, 9.189], [5.305, 5.278, 4.74], [2.642, 3.853, 9.046], [8.774, 1.716, 3.241], [0.074, 0.291, 4.321], [8.704, 7.996, 6.01], [7.793, 4.311, 3.672], [1.301, 6.544, 7.716], [2.133, 8.893, 1.159], [2.224, 0.814, 1.699], [4.602, 9.411, 8.181], [2.776, 6.23, 4.092], [5.225, 3.988, 7.76], [1.011, 8.219, 9.562]], "Si": [[6.283, 0.838, 5.705], [7.757, 8.148, 7.388], [2.993, 9.933, 2.021], [9.229, 4.122, 6.288], [3.628, 3.746, 7.7], [9.83, 7.186, 5.087], [10.105, 1.839, 4.269], [6.604, 3.126, 7.619], [8.831, 8.019, 2.133], [9.119, 5.363, 3.541], [1.753, 6.813, 9.289], [5.621, 0.638, 0.919], [5.92, 9.275, 9.13], [7.44, 0.629, 8.712], [4.421, 3.444, 1.074], [0.523, 9.822, 5.512], [4.644, 2.613, 3.938], [8.934, 5.546, 8.82], [3.717, 5.293, 4.974], [4.794, 8.784, 6.668], [7.417, 7.133, 10.038], [0.038, 6.096, 0.98], [1.555, 2.28, 1.727], [2.94, 6.578, 7.298], [7.799, 0.238, 3.195], [6.733, 4.047, 10.397], [0.701, 8.93, 0.413], [2.16, 2.601, 4.413], [1.858, 4.037, 10.45], [3.463, 10.484, 4.79]]}}, "run_times": ["melt and quench on the learned potential PET-MAD-S 1.6 (with VASP's single points, to correct its pressure), 6 runs (98 to 103 atoms): 5,705 to 6,032 s each on 4 vCPUs (AMD EPYC).", "r²SCAN+rVV10 relaxation in VASP, 6 runs (98 to 103 atoms): 199 to 409 s each on 16 vCPUs (AMD EPYC, Intel Xeon).", "r²SCAN response to a field in VASP, 4 runs (100 to 103 atoms): 661 to 1,029 s each on 16 vCPUs (AMD EPYC).", "r²SCAN+rVV10 force constants in VASP, 4 runs (100 to 103 atoms): 535 to 677 s each on 16 vCPUs (AMD EPYC).", "r²SCAN+rVV10 elastic constants in VASP, 6 runs (98 to 103 atoms): 581 to 805 s each on 16 vCPUs (AMD EPYC).", "HSE06 levels in VASP, 4 runs (100 to 103 atoms): 94 to 115 s each on 16 vCPUs (AMD EPYC, Intel Xeon).", "r²SCAN optical spectrum in VASP, 4 runs (100 to 103 atoms): 348 to 487 s each on 16 vCPUs (AMD EPYC, Intel Xeon)."]}